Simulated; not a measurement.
{"material": "TaAl₃ on Ge(110)", "family": "metallic compounds on silicon and germanium", "design": {"semiconductor": "Ge", "face": "(110)", "contact": "TaAl3"}, "name": "TaAl₃ on Ge(110)", "semiconductor": "Ge", "semiconductor_face": "(110)", "contact": "TaAl3", "contact_structure": "relaxed from COD 4312726", "contact_space_group": "I4/mmm", "spin": "none, so any magnetic order is left out", "terminating_element": null, "segregated_element": null, "method": "Periodic cells of alternating semiconductor and contact, each with two interfaces and its own orientation of the contact, which takes the strain. The learned potential PET-MAD chose each cell's endings and arrangement. Our DFT code then relaxed all but the semiconductor's middle in r²SCAN (PAW, 480 eV). A barrier joins r²SCAN's Fermi level to the bulk's HSE06 band edges through the electrostatic potential in that middle, with spin–orbit coupling in the valence edge. It and the interface energy are means of the cell's two interfaces. The interface energy is against the bulk semiconductor and the strained contact, whose strain energy is the learned potential's, at the chemical potentials given, which are in the middle of any range that is left free, and against the pure element for any added atoms. That with no reservoir has each cell at the potentials that favour it least, of those that the two crystals allow. A relaxation has settled once its forces are under 0.12 eV/Å and the next step promises under 0.03 eV, or once they are under 0.35 eV/Å and two steps have gained under 0.03 eV.", "check_against_measurements": {"summary": "This method failed its comparison with measurements on such contacts. Against published barriers of 12 compound contacts on Si and Ge, half of them sputtered nitrides and most with one reading, it was 0.30 eV off (root mean square). The difference between two contacts was 0.36 eV off, which is worse than the 0.26 eV of predicting none, and had the right sign in only 7 of 18 pairs that differ by 0.2 eV or more. Three of the nitrides, including the worst miss, had an amorphous layer at the interface, which the calculation lacks, but it fails without them too. SiGe and interface energies are unchecked. So these values are this method's, and aren't known to be a real contact's.", "properties": {}}, "known_limit": "In the comparison with measurements, six of the seven contacts on Ge whose electron barriers were calculated under 0.35 eV measure 0.49 to 0.60 eV. So a low calculated electron barrier on Ge, or a high one for holes, is probably not a real contact's.", "notes": ["every interface is clean and at 0 K; the search lets the outer 3 to 4 Å of each crystal mix, which for a reactive metal can take up most or all of the contact, as that may be only 11 Å thick", "the search is short and can miss the lowest arrangement, and the barriers have no image lowering or band bending", "the k-mesh is shifted to leave out the zone's centre, so states at a band's very edge aren't sampled; a negative barrier means that the Fermi level lies in the band, and its size is rough", "VASP supplied the band edges' small steps from the k-mesh to the true extrema, and the spin–orbit shift"], "electron_barrier_eV": 0.47, "hole_barrier_eV": 0.18, "hse06_band_gap_eV": 0.65, "interface_energy_J_per_m2": 1.22, "interface_energy_with_no_reservoir_J_per_m2": 1.46, "values_are": "means over the cells", "cells_without_a_result": 0, "barrier_standard_error_eV": 0.15, "barrier_standard_error_is": "from these cells' scatter", "chemical_potentials_against_the_elements_eV": {"Ge": 0.0, "Ta": -0.74, "Al": -0.25}, "cells": [{"contact_face": "(001)", "contact_strains_percent": [4.6, -1.4], "area_angstrom2": 91.1, "formula": "Al64Ge106Ta18", "electron_barrier_eV": 0.62, "hole_barrier_eV": 0.04, "interface_energy_J_per_m2": 1.16, "k_mesh": [6, 2, 1], "largest_force_eV_per_angstrom": 0.111, "relaxation_settled": true, "thickest_mixed_layer_angstrom": 0.1, "contact_atoms": 82, "contact_atoms_over_3.6_angstrom_from_the_semiconductors": 52, "structure_from_the_learned_potential": {"lattice_angstrom": [[0.0, 5.676, 0.0], [-16.053, 0.0, 0.0], [-8.034, -0.01, 41.278]], "species": ["Al", "Al", "Ta", "Al", "Al", "Al", "Ta", "Al", "Ta", "Ta", "Ta", "Ta", "Ge", "Al", "Al", "Al", "Al", "Al", "Al", "Al", "Al", "Al", "Al", "Al", "Ge", "Ge", "Ge", "Ge", "Ge", "Ge", "Ge", "Ge", "Ge", "Ge", "Ge", "Ge", "Ge", "Ge", "Ge", "Ge", "Ge", "Ge", "Ge", "Ge", "Ge", "Ge", "Ge", "Ge", "Ge", "Ge", "Ge", "Ge", "Ge", "Ge", "Ge", "Ge", "Ge", "Ge", "Ge", "Ge", "Ge", "Ge", "Ge", "Ge", "Ge", "Ge", "Ge", "Ge", "Ge", "Ge", "Ge", "Ge", "Ge", "Ge", "Ge", "Ge", "Ge", "Ge", "Ge", "Ge", "Ge", "Ge", "Ge", "Ge", "Ge", "Ge", "Ge", "Ge", "Ge", "Ge", "Ge", "Ge", "Ge", "Ge", "Ge", "Ge", "Ge", "Ge", "Ge", "Ge", "Ge", "Ge", "Ge", "Ge", "Ge", "Ge", "Ge", "Ge", "Ge", "Ge", "Ge", "Ge", "Ge", "Ge", "Ge", "Ge", "Ge", "Ge", "Ge", "Ge", "Ge", "Ge", "Ge", "Ge", "Ge", "Ge", "Ge", "Ge", "Al", "Al", "Al", "Al", "Al", "Al", "Al", "Al", "Al", "Al", "Al", "Ge", "Ta", "Ta", "Ta", "Ta", "Al", "Ta", "Al", "Al", "Al", "Ta", "Al", "Al", "Al", "Al", "Al", "Al", "Al", "Al", "Al", "Al", "Al", "Al", "Al", "Al", "Ta", "Ta", "Ta", "Ta", "Ta", "Ta", "Al", "Al", "Al", "Al", "Al", "Al", "Al", "Al", "Al", "Al", "Al", "Al", "Al", "Al", "Al", "Al", "Al", "Al"], "cartesian_positions_angstrom": [[-13.477, 0.644, -16.484], [-8.136, 0.595, -16.457], [-10.792, 0.571, -16.457], [-2.781, 0.66, -16.43], [-10.816, 3.431, -16.439], [-5.465, 3.466, -16.418], [-13.482, 3.486, -16.427], [-0.103, 3.491, -16.403], [-8.15, 3.441, -16.412], [-5.464, 0.628, -16.394], [-0.097, 0.663, -16.396], [-2.786, 3.491, -16.385], [-12.151, 2.031, -14.508], [-6.833, 1.996, -14.426], [-6.836, 4.88, -14.421], [-9.453, 4.837, -14.421], [-14.825, 4.885, -14.418], [-9.522, 1.959, -14.394], [-1.419, 4.919, -14.393], [-4.09, 5.003, -14.382], [-4.142, 2.107, -14.384], [-1.476, 2.008, -14.382], [-12.176, 5.031, -14.374], [-14.722, 1.985, -14.363], [-5.978, 2.73, -12.14], [-7.959, 4.371, -12.1], [-0.068, 4.406, -12.095], [-9.963, 2.829, -12.086], [-14.183, 2.823, -12.046], [-12.062, 4.194, -12.045], [-1.97, 2.759, -12.04], [-3.988, 4.224, -12.036], [-12.049, 0.016, -10.09], [-10.011, 1.415, -10.06], [-6.003, 1.4, -10.055], [-8.004, 5.692, -10.041], [-14.067, 1.432, -10.035], [-4.006, 5.66, -10.031], [-0.015, 0.04, -10.018], [-2.014, 1.415, -10.0], [-12.035, 4.284, -8.052], [-6.015, 2.826, -8.044], [-10.04, 2.832, -8.042], [-8.024, 4.25, -8.039], [0.004, 4.256, -8.036], [-14.036, 2.843, -8.025], [-2.011, 2.846, -8.012], [-4.018, 4.256, -8.017], [-14.047, 1.419, -6.02], [-10.033, 1.419, -6.02], [-6.02, 1.419, -6.02], [-2.007, 1.419, -6.02], [-12.04, 0.0, -6.02], [-8.027, 0.0, -6.02], [-4.013, 0.0, -6.02], [0.0, 0.0, -6.02], [-12.04, 4.257, -4.013], [-8.027, 4.257, -4.013], [-4.013, 4.257, -4.013], [0.0, 4.257, -4.013], [-10.033, 2.838, -4.013], [-6.02, 2.838, -4.013], [-2.007, 2.838, -4.013], [-14.047, 2.838, -4.013], [-10.033, 1.419, -2.007], [-6.02, 1.419, -2.007], [-2.007, 1.419, -2.007], [-14.047, 1.419, -2.007], [-8.027, 0.0, -2.007], [-4.013, 0.0, -2.007], [0.0, 0.0, -2.007], [-12.04, 0.0, -2.007], [-8.027, 4.257, 0.0], [-4.013, 4.257, 0.0], [0.0, 4.257, 0.0], [-12.04, 4.257, 0.0], [-6.02, 2.838, 0.0], [-2.007, 2.838, 0.0], [-14.047, 2.838, 0.0], [-10.033, 2.838, 0.0], [-6.02, 1.419, 2.007], [-2.007, 1.419, 2.007], [-14.047, 1.419, 2.007], [-10.033, 1.419, 2.007], [-4.013, 0.0, 2.007], [0.0, 0.0, 2.007], [-12.04, 0.0, 2.007], [-8.027, 0.0, 2.007], [-4.013, 4.257, 4.013], [0.0, 4.257, 4.013], [-12.04, 4.257, 4.013], [-8.027, 4.257, 4.013], [-2.007, 2.838, 4.013], [-14.047, 2.838, 4.013], [-10.033, 2.838, 4.013], [-6.02, 2.838, 4.013], [-2.007, 1.419, 6.02], [-14.047, 1.419, 6.02], [-10.033, 1.419, 6.02], [-6.02, 1.419, 6.02], [0.0, 0.0, 6.02], [-12.04, 0.0, 6.02], [-8.027, 0.0, 6.02], [-4.013, 0.0, 6.02], [-12.048, 4.255, 8.017], [-10.041, 2.845, 8.014], [-6.014, 2.843, 8.026], [-8.028, 4.256, 8.039], [-0.001, 4.249, 8.04], [-2.016, 2.833, 8.041], [-14.046, 2.826, 8.042], [-4.013, 4.282, 8.053], [-10.048, 1.414, 10.003], [-8.047, 0.04, 10.023], [-12.038, 5.659, 10.032], [-6.046, 1.43, 10.036], [-16.037, 5.688, 10.042], [-14.036, 1.396, 10.051], [-1.991, 1.412, 10.058], [-4.028, 0.012, 10.093], [-12.033, 4.219, 12.033], [-4.041, 4.185, 12.043], [-10.014, 2.76, 12.041], [-6.164, 2.822, 12.046], [-1.945, 2.821, 12.085], [-8.104, 4.397, 12.094], [-15.992, 4.357, 12.096], [-14.01, 2.72, 12.136], [-6.699, 1.977, 14.359], [-4.157, 5.018, 14.376], [-12.171, 2.095, 14.376], [-9.505, 2.0, 14.38], [-12.117, 4.995, 14.381], [-9.45, 4.912, 14.395], [-1.496, 1.95, 14.392], [-6.802, 4.88, 14.419], [-1.435, 4.829, 14.42], [-14.869, 4.874, 14.417], [-14.864, 1.988, 14.424], [-4.127, 2.018, 14.514], [-10.818, 3.484, 16.384], [-8.129, 0.655, 16.395], [-13.496, 0.623, 16.391], [-0.129, 3.438, 16.412], [-8.135, 3.482, 16.405], [-5.461, 3.478, 16.428], [-13.497, 3.46, 16.416], [-2.795, 3.424, 16.443], [-10.812, 0.652, 16.429], [-2.772, 0.566, 16.456], [-0.116, 0.589, 16.453], [-5.457, 0.634, 16.487], [-6.803, 2.057, 18.542], [-4.124, 4.864, 18.555], [-12.15, 2.05, 18.536], [-9.475, 4.896, 18.532], [-1.449, 2.018, 18.552], [-14.822, 4.874, 18.542], [-6.807, 4.883, 18.549], [-4.121, 2.028, 18.564], [-12.15, 4.886, 18.534], [-9.474, 2.059, 18.533], [-1.447, 4.858, 18.559], [-14.821, 2.036, 18.542], [-10.814, 0.631, 20.639], [-8.146, 3.467, 20.639], [-0.105, 0.611, 20.639], [-13.487, 3.461, 20.638], [-5.469, 0.62, 20.64], [-2.788, 3.44, 20.639], [-8.143, 0.632, 20.642], [-5.469, 3.458, 20.642], [-13.486, 0.623, 20.641], [-10.816, 3.47, 20.641], [-2.788, 0.604, 20.641], [-0.109, 3.448, 20.641], [-9.474, 2.059, 22.745], [-6.806, 4.883, 22.73], [-14.822, 2.035, 22.734], [-12.151, 4.886, 22.743], [-4.121, 2.028, 22.715], [-1.448, 4.856, 22.718], [-9.475, 4.894, 22.746], [-6.804, 2.055, 22.737], [-14.823, 4.87, 22.734], [-12.151, 2.048, 22.742], [-4.124, 4.862, 22.724], [-1.45, 2.015, 22.725]]}, "structure_relaxed_in_r2scan": {"lattice_angstrom": [[0.0, 5.676, 0.0], [-16.053, 0.0, 0.0], [-8.027, -0.01, 41.307]], "species": ["Al", "Al", "Ta", "Al", "Al", "Al", "Ta", "Al", "Ta", "Ta", "Ta", "Ta", "Ge", "Al", "Al", "Al", "Al", "Al", "Al", "Al", "Al", "Al", "Al", "Al", "Ge", "Ge", "Ge", "Ge", "Ge", "Ge", "Ge", "Ge", "Ge", "Ge", "Ge", "Ge", "Ge", "Ge", "Ge", "Ge", "Ge", "Ge", "Ge", "Ge", "Ge", "Ge", "Ge", "Ge", "Ge", "Ge", "Ge", "Ge", "Ge", "Ge", "Ge", "Ge", "Ge", "Ge", "Ge", "Ge", "Ge", "Ge", "Ge", "Ge", "Ge", "Ge", "Ge", "Ge", "Ge", "Ge", "Ge", "Ge", "Ge", "Ge", "Ge", "Ge", "Ge", "Ge", "Ge", "Ge", "Ge", "Ge", "Ge", "Ge", "Ge", "Ge", "Ge", "Ge", "Ge", "Ge", "Ge", "Ge", "Ge", "Ge", "Ge", "Ge", "Ge", "Ge", "Ge", "Ge", "Ge", "Ge", "Ge", "Ge", "Ge", "Ge", "Ge", "Ge", "Ge", "Ge", "Ge", "Ge", "Ge", "Ge", "Ge", "Ge", "Ge", "Ge", "Ge", "Ge", "Ge", "Ge", "Ge", "Ge", "Ge", "Ge", "Ge", "Ge", "Al", "Al", "Al", "Al", "Al", "Al", "Al", "Al", "Al", "Al", "Al", "Ge", "Ta", "Ta", "Ta", "Ta", "Al", "Ta", "Al", "Al", "Al", "Ta", "Al", "Al", "Al", "Al", "Al", "Al", "Al", "Al", "Al", "Al", "Al", "Al", "Al", "Al", "Ta", "Ta", "Ta", "Ta", "Ta", "Ta", "Al", "Al", "Al", "Al", "Al", "Al", "Al", "Al", "Al", "Al", "Al", "Al", "Al", "Al", "Al", "Al", "Al", "Al"], "cartesian_positions_angstrom": [[-13.483, 0.656, -16.465], [-8.131, 0.593, -16.423], [-10.797, 0.561, -16.451], [-2.784, 0.669, -16.422], [-10.825, 3.417, -16.414], [-5.477, 3.457, -16.375], [-13.502, 3.494, -16.428], [-0.118, 3.508, -16.353], [-8.157, 3.444, -16.418], [-5.459, 0.619, -16.43], [-0.103, 0.678, -16.416], [-2.802, 3.506, -16.392], [-12.157, 2.04, -14.481], [-6.838, 1.981, -14.402], [-6.833, 4.894, -14.4], [-9.449, 4.836, -14.401], [-14.832, 4.91, -14.393], [-9.494, 1.938, -14.376], [-1.425, 4.928, -14.377], [-4.088, 5.018, -14.376], [-4.152, 2.104, -14.407], [-1.488, 2.01, -14.377], [-12.19, 5.013, -14.371], [-14.751, 2.002, -14.368], [-6.009, 2.693, -12.089], [-7.962, 4.364, -12.093], [-0.052, 4.448, -12.071], [-9.952, 2.785, -12.062], [-14.183, 2.816, -12.052], [-12.04, 4.171, -12.04], [-1.955, 2.788, -12.039], [-4.022, 4.205, -12.034], [-12.045, 0.015, -10.094], [-9.998, 1.399, -10.034], [-6.012, 1.37, -10.019], [-8.008, 5.66, -10.009], [-14.058, 1.447, -10.024], [-3.996, 5.649, -10.033], [-0.01, 0.066, -9.998], [-2.015, 1.435, -9.999], [-12.036, 4.288, -8.053], [-6.007, 2.828, -8.034], [-10.044, 2.831, -8.033], [-8.025, 4.226, -8.022], [0.002, 4.255, -8.034], [-14.032, 2.855, -8.021], [-2.016, 2.854, -8.008], [-4.014, 4.259, -8.014], [-14.047, 1.419, -6.02], [-10.033, 1.419, -6.02], [-6.02, 1.419, -6.02], [-2.007, 1.419, -6.02], [-12.04, 0.0, -6.02], [-8.027, 0.0, -6.02], [-4.013, 0.0, -6.02], [0.0, 0.0, -6.02], [-12.04, 4.257, -4.013], [-8.027, 4.257, -4.013], [-4.013, 4.257, -4.013], [0.0, 4.257, -4.013], [-10.033, 2.838, -4.013], [-6.02, 2.838, -4.013], [-2.007, 2.838, -4.013], [-14.047, 2.838, -4.013], [-10.033, 1.419, -2.007], [-6.02, 1.419, -2.007], [-2.007, 1.419, -2.007], [-14.047, 1.419, -2.007], [-8.027, 0.0, -2.007], [-4.013, 0.0, -2.007], [0.0, 0.0, -2.007], [-12.04, 0.0, -2.007], [-8.027, 4.257, 0.0], [-4.013, 4.257, 0.0], [0.0, 4.257, 0.0], [-12.04, 4.257, 0.0], [-6.02, 2.838, 0.0], [-2.007, 2.838, 0.0], [-14.047, 2.838, 0.0], [-10.033, 2.838, 0.0], [-6.02, 1.419, 2.007], [-2.007, 1.419, 2.007], [-14.047, 1.419, 2.007], [-10.033, 1.419, 2.007], [-4.013, 0.0, 2.007], [0.0, 0.0, 2.007], [-12.04, 0.0, 2.007], [-8.027, 0.0, 2.007], [-4.013, 4.257, 4.013], [0.0, 4.257, 4.013], [-12.04, 4.257, 4.013], [-8.027, 4.257, 4.013], [-2.007, 2.838, 4.013], [-14.047, 2.838, 4.013], [-10.033, 2.838, 4.013], [-6.02, 2.838, 4.013], [-2.007, 1.419, 6.02], [-14.047, 1.419, 6.02], [-10.033, 1.419, 6.02], [-6.02, 1.419, 6.02], [0.0, 0.0, 6.02], [-12.04, 0.0, 6.02], [-8.027, 0.0, 6.02], [-4.013, 0.0, 6.02], [-12.043, 4.259, 8.013], [-10.045, 2.854, 8.007], [-6.008, 2.854, 8.021], [-8.027, 4.254, 8.034], [-0.001, 4.225, 8.021], [-2.019, 2.83, 8.033], [-14.036, 2.828, 8.033], [-4.012, 4.286, 8.052], [-10.045, 1.432, 9.996], [-8.04, 0.064, 9.996], [-12.027, 5.648, 10.031], [-6.034, 1.444, 10.022], [-16.039, 5.658, 10.007], [-14.042, 1.368, 10.017], [-1.976, 1.396, 10.031], [-4.022, 0.011, 10.092], [-12.054, 4.2, 12.03], [-4.017, 4.165, 12.036], [-9.987, 2.783, 12.036], [-6.16, 2.812, 12.05], [-1.93, 2.78, 12.059], [-8.083, 4.442, 12.067], [-15.994, 4.36, 12.088], [-14.04, 2.689, 12.088], [-6.728, 1.994, 14.364], [-4.166, 5.003, 14.367], [-12.18, 2.095, 14.401], [-9.517, 2.003, 14.372], [-12.117, 5.011, 14.372], [-9.455, 4.921, 14.372], [-1.47, 1.931, 14.371], [-6.808, 4.902, 14.387], [-1.424, 4.829, 14.394], [-14.861, 4.885, 14.394], [-14.867, 1.972, 14.397], [-4.134, 2.031, 14.473], [-10.831, 3.498, 16.385], [-8.132, 0.67, 16.41], [-13.488, 0.611, 16.423], [-0.131, 3.434, 16.41], [-8.146, 3.5, 16.347], [-5.477, 3.485, 16.421], [-13.505, 3.449, 16.368], [-2.8, 3.409, 16.407], [-10.813, 0.662, 16.417], [-2.773, 0.552, 16.443], [-0.107, 0.583, 16.417], [-5.459, 0.647, 16.459], [-6.81, 2.059, 18.534], [-4.129, 4.858, 18.548], [-12.158, 2.052, 18.533], [-9.479, 4.9, 18.528], [-1.452, 2.019, 18.542], [-14.83, 4.876, 18.537], [-6.816, 4.88, 18.538], [-4.128, 2.022, 18.55], [-12.157, 4.889, 18.533], [-9.479, 2.065, 18.529], [-1.448, 4.861, 18.548], [-14.827, 2.043, 18.535], [-10.814, 0.634, 20.649], [-8.152, 3.464, 20.649], [-0.105, 0.624, 20.648], [-13.493, 3.472, 20.649], [-5.468, 0.612, 20.649], [-2.794, 3.44, 20.648], [-8.144, 0.626, 20.649], [-5.475, 3.451, 20.649], [-13.488, 0.629, 20.649], [-10.821, 3.474, 20.649], [-2.785, 0.606, 20.649], [-0.114, 3.461, 20.649], [-9.478, 2.064, 22.77], [-6.815, 4.88, 22.76], [-14.827, 2.043, 22.763], [-12.157, 4.889, 22.765], [-4.128, 2.022, 22.748], [-1.447, 4.861, 22.749], [-9.478, 4.899, 22.77], [-6.809, 2.058, 22.765], [-14.83, 4.876, 22.76], [-12.157, 2.051, 22.765], [-4.128, 4.858, 22.75], [-1.451, 2.018, 22.755]]}}, {"contact_face": "(001)", "contact_strains_percent": [4.6, -1.4], "area_angstrom2": 91.1, "formula": "Al66Ge104Ta18", "electron_barrier_eV": 0.32, "hole_barrier_eV": 0.33, "interface_energy_J_per_m2": 1.29, "k_mesh": [4, 2, 1], "largest_force_eV_per_angstrom": 0.068, "relaxation_settled": true, "thickest_mixed_layer_angstrom": 0.0, "contact_atoms": 84, "contact_atoms_over_3.6_angstrom_from_the_semiconductors": 60, "structure_from_the_learned_potential": {"lattice_angstrom": [[8.027, 0.0, 0.0], [0.0, 11.351, 0.0], [4.001, 5.67, 41.195]], "species": ["Al", "Al", "Al", "Al", "Al", "Al", "Ta", "Ta", "Ta", "Ta", "Ta", "Ta", "Al", "Al", "Al", "Al", "Al", "Al", "Al", "Al", "Al", "Al", "Al", "Al", "Ge", "Ge", "Ge", "Ge", "Ge", "Ge", "Ge", "Ge", "Ge", "Ge", "Ge", "Ge", "Ge", "Ge", "Ge", "Ge", "Ge", "Ge", "Ge", "Ge", "Ge", "Ge", "Ge", "Ge", "Ge", "Ge", "Ge", "Ge", "Ge", "Ge", "Ge", "Ge", "Ge", "Ge", "Ge", "Ge", "Ge", "Ge", "Ge", "Ge", "Ge", "Ge", "Ge", "Ge", "Ge", "Ge", "Ge", "Ge", "Ge", "Ge", "Ge", "Ge", "Ge", "Ge", "Ge", "Ge", "Ge", "Ge", "Ge", "Ge", "Ge", "Ge", "Ge", "Ge", "Ge", "Ge", "Ge", "Ge", "Ge", "Ge", "Ge", "Ge", "Ge", "Ge", "Ge", "Ge", "Ge", "Ge", "Ge", "Ge", "Ge", "Ge", "Ge", "Ge", "Ge", "Ge", "Ge", "Ge", "Ge", "Ge", "Ge", "Ge", "Ge", "Ge", "Ge", "Ge", "Ge", "Ge", "Ge", "Ge", "Ge", "Ge", "Ge", "Ge", "Al", "Al", "Al", "Al", "Al", "Al", "Al", "Al", "Al", "Al", "Al", "Al", "Ta", "Ta", "Ta", "Ta", "Ta", "Ta", "Al", "Al", "Al", "Al", "Al", "Al", "Al", "Al", "Al", "Al", "Al", "Al", "Al", "Al", "Al", "Al", "Al", "Al", "Ta", "Ta", "Ta", "Ta", "Ta", "Ta", "Al", "Al", "Al", "Al", "Al", "Al", "Al", "Al", "Al", "Al", "Al", "Al", "Al", "Al", "Al", "Al", "Al", "Al"], "cartesian_positions_angstrom": [[7.066, 7.337, -16.403], [2.981, 11.128, -16.405], [6.994, 11.128, -16.405], [3.053, 7.337, -16.403], [3.017, 3.557, -16.377], [7.03, 3.557, -16.377], [1.009, 9.233, -16.365], [5.022, 9.233, -16.365], [0.942, 1.651, -16.35], [1.076, 5.463, -16.349], [5.089, 5.463, -16.349], [4.955, 1.651, -16.35], [7.03, 9.233, -14.433], [3.016, 9.233, -14.432], [1.006, 3.556, -14.428], [5.02, 3.556, -14.428], [5.071, 7.356, -14.316], [1.058, 7.356, -14.316], [0.959, 11.102, -14.315], [4.972, 11.102, -14.315], [6.92, 1.629, -14.31], [2.907, 1.628, -14.31], [7.136, 5.48, -14.308], [3.123, 5.48, -14.308], [5.964, 8.421, -12.1], [4.079, 10.023, -12.1], [1.951, 8.421, -12.099], [0.066, 10.022, -12.1], [2.09, 2.761, -12.102], [6.104, 2.762, -12.102], [3.94, 4.336, -12.099], [7.954, 4.336, -12.098], [6.113, 7.085, -10.042], [4.107, 5.679, -10.046], [0.093, 5.68, -10.046], [5.931, 1.417, -10.048], [1.917, 1.418, -10.048], [2.1, 7.084, -10.042], [7.938, 11.362, -10.042], [3.925, 11.362, -10.043], [2.002, 2.837, -8.034], [2.013, 8.512, -8.034], [6.026, 8.512, -8.034], [6.016, 2.837, -8.034], [4.019, 4.258, -8.033], [8.032, 4.259, -8.033], [8.023, 9.935, -8.034], [4.01, 9.934, -8.034], [6.02, 7.095, -6.02], [6.02, 1.419, -6.02], [2.007, 7.095, -6.02], [2.007, 1.419, -6.02], [0.0, 0.0, -6.02], [0.0, 5.676, -6.02], [4.013, 0.0, -6.02], [4.013, 5.676, -6.02], [0.0, 9.932, -4.013], [0.0, 4.257, -4.013], [4.013, 9.932, -4.013], [4.013, 4.257, -4.013], [2.007, 2.838, -4.013], [2.007, 8.514, -4.013], [6.02, 2.838, -4.013], [6.02, 8.514, -4.013], [2.007, 1.419, -2.007], [2.007, 7.095, -2.007], [6.02, 1.419, -2.007], [6.02, 7.095, -2.007], [4.013, 5.676, -2.007], [4.013, 0.0, -2.007], [0.0, 5.676, -2.007], [0.0, 0.0, -2.007], [4.013, 4.257, 0.0], [4.013, 9.932, 0.0], [0.0, 4.257, 0.0], [0.0, 9.932, 0.0], [6.02, 8.514, 0.0], [6.02, 2.838, 0.0], [2.007, 8.514, 0.0], [2.007, 2.838, 0.0], [6.02, 7.095, 2.007], [6.02, 1.419, 2.007], [2.007, 7.095, 2.007], [2.007, 1.419, 2.007], [0.0, 0.0, 2.007], [0.0, 5.676, 2.007], [4.013, 0.0, 2.007], [4.013, 5.676, 2.007], [0.0, 9.932, 4.013], [0.0, 4.257, 4.013], [4.013, 9.932, 4.013], [4.013, 4.257, 4.013], [2.007, 2.838, 4.013], [2.007, 8.514, 4.013], [6.02, 2.838, 4.013], [6.02, 8.514, 4.013], [2.007, 1.419, 6.02], [2.007, 7.095, 6.02], [6.02, 1.419, 6.02], [6.02, 7.095, 6.02], [4.013, 5.676, 6.02], [4.013, 0.0, 6.02], [0.0, 5.676, 6.02], [0.0, 0.0, 6.02], [8.018, 4.256, 8.033], [4.005, 4.256, 8.033], [4.016, 9.934, 8.033], [8.029, 9.934, 8.033], [6.013, 8.512, 8.032], [2.0, 8.512, 8.033], [6.022, 2.835, 8.034], [2.008, 2.835, 8.034], [7.933, 5.682, 10.04], [3.92, 5.682, 10.04], [1.912, 7.086, 10.041], [5.926, 7.086, 10.041], [4.102, 11.353, 10.047], [0.088, 11.353, 10.047], [2.095, 1.408, 10.042], [6.108, 1.408, 10.042], [7.945, 9.998, 12.094], [3.931, 9.998, 12.094], [2.08, 8.427, 12.095], [6.094, 8.427, 12.095], [4.068, 4.344, 12.096], [0.055, 4.343, 12.096], [1.944, 2.747, 12.096], [5.958, 2.747, 12.096], [7.131, 11.157, 14.298], [3.118, 11.157, 14.298], [6.91, 7.296, 14.301], [2.897, 7.296, 14.301], [0.955, 5.419, 14.308], [4.969, 5.419, 14.308], [5.064, 1.678, 14.309], [1.051, 1.678, 14.309], [0.997, 9.226, 14.421], [5.01, 9.226, 14.421], [7.021, 3.55, 14.428], [3.008, 3.55, 14.428], [0.935, 7.323, 16.342], [4.948, 7.323, 16.342], [5.084, 11.134, 16.342], [1.07, 11.134, 16.342], [5.016, 3.552, 16.36], [1.003, 3.552, 16.36], [3.01, 9.228, 16.369], [7.023, 9.228, 16.369], [6.988, 5.446, 16.4], [2.974, 5.446, 16.4], [7.06, 1.657, 16.399], [3.046, 1.657, 16.399], [5.015, 9.226, 18.476], [5.0, 5.445, 18.493], [5.029, 1.656, 18.493], [1.002, 9.226, 18.476], [0.986, 5.445, 18.493], [1.016, 1.656, 18.493], [7.04, 11.114, 18.493], [7.005, 7.341, 18.493], [7.022, 3.551, 18.51], [3.026, 11.114, 18.493], [2.992, 7.341, 18.493], [3.009, 3.551, 18.51], [3.015, 1.655, 20.594], [3.007, 9.229, 20.594], [2.999, 5.451, 20.594], [7.029, 1.655, 20.594], [7.02, 9.229, 20.594], [7.012, 5.451, 20.594], [5.021, 11.113, 20.596], [5.008, 7.341, 20.596], [5.015, 3.552, 20.596], [1.008, 11.113, 20.596], [0.995, 7.341, 20.596], [1.001, 3.552, 20.596], [3.023, 11.113, 22.693], [2.988, 7.337, 22.693], [3.005, 3.549, 22.677], [7.036, 11.113, 22.693], [7.002, 7.337, 22.693], [7.019, 3.549, 22.677], [5.028, 1.657, 22.693], [5.014, 9.226, 22.711], [4.998, 5.445, 22.693], [1.015, 1.657, 22.693], [1.001, 9.226, 22.711], [0.985, 5.445, 22.693]]}, "structure_relaxed_in_r2scan": {"lattice_angstrom": [[8.027, 0.0, 0.0], [0.0, 11.351, 0.0], [4.006, 5.674, 41.247]], "species": ["Al", "Al", "Al", "Al", "Al", "Al", "Ta", "Ta", "Ta", "Ta", "Ta", "Ta", "Al", "Al", "Al", "Al", "Al", "Al", "Al", "Al", "Al", "Al", "Al", "Al", "Ge", "Ge", "Ge", "Ge", "Ge", "Ge", "Ge", "Ge", "Ge", "Ge", "Ge", "Ge", "Ge", "Ge", "Ge", "Ge", "Ge", "Ge", "Ge", "Ge", "Ge", "Ge", "Ge", "Ge", "Ge", "Ge", "Ge", "Ge", "Ge", "Ge", "Ge", "Ge", "Ge", "Ge", "Ge", "Ge", "Ge", "Ge", "Ge", "Ge", "Ge", "Ge", "Ge", "Ge", "Ge", "Ge", "Ge", "Ge", "Ge", "Ge", "Ge", "Ge", "Ge", "Ge", "Ge", "Ge", "Ge", "Ge", "Ge", "Ge", "Ge", "Ge", "Ge", "Ge", "Ge", "Ge", "Ge", "Ge", "Ge", "Ge", "Ge", "Ge", "Ge", "Ge", "Ge", "Ge", "Ge", "Ge", "Ge", "Ge", "Ge", "Ge", "Ge", "Ge", "Ge", "Ge", "Ge", "Ge", "Ge", "Ge", "Ge", "Ge", "Ge", "Ge", "Ge", "Ge", "Ge", "Ge", "Ge", "Ge", "Ge", "Ge", "Ge", "Ge", "Al", "Al", "Al", "Al", "Al", "Al", "Al", "Al", "Al", "Al", "Al", "Al", "Ta", "Ta", "Ta", "Ta", "Ta", "Ta", "Al", "Al", "Al", "Al", "Al", "Al", "Al", "Al", "Al", "Al", "Al", "Al", "Al", "Al", "Al", "Al", "Al", "Al", "Ta", "Ta", "Ta", "Ta", "Ta", "Ta", "Al", "Al", "Al", "Al", "Al", "Al", "Al", "Al", "Al", "Al", "Al", "Al", "Al", "Al", "Al", "Al", "Al", "Al"], "cartesian_positions_angstrom": [[7.069, 7.34, -16.407], [2.976, 11.119, -16.41], [6.99, 11.119, -16.41], [3.056, 7.34, -16.407], [3.016, 3.553, -16.348], [7.03, 3.553, -16.348], [1.009, 9.23, -16.396], [5.022, 9.23, -16.396], [0.942, 1.642, -16.38], [1.078, 5.465, -16.378], [5.091, 5.465, -16.378], [4.956, 1.642, -16.38], [7.028, 9.231, -14.444], [3.015, 9.231, -14.444], [1.008, 3.552, -14.436], [5.022, 3.552, -14.436], [5.079, 7.365, -14.308], [1.066, 7.365, -14.308], [0.953, 11.094, -14.308], [4.966, 11.094, -14.308], [6.892, 1.611, -14.312], [2.879, 1.611, -14.312], [7.166, 5.496, -14.312], [3.153, 5.496, -14.312], [5.962, 8.422, -12.086], [4.077, 10.031, -12.087], [1.949, 8.422, -12.086], [0.064, 10.031, -12.087], [2.095, 2.746, -12.101], [6.108, 2.746, -12.101], [3.932, 4.362, -12.099], [7.945, 4.362, -12.099], [6.13, 7.087, -10.026], [4.125, 5.677, -10.026], [0.111, 5.678, -10.026], [5.91, 1.425, -10.03], [1.897, 1.425, -10.03], [2.117, 7.087, -10.026], [7.918, 11.367, -10.028], [3.905, 11.367, -10.028], [2.0, 2.84, -8.024], [2.014, 8.517, -8.029], [6.027, 8.517, -8.029], [6.013, 2.84, -8.024], [4.019, 4.257, -8.025], [8.032, 4.257, -8.025], [8.022, 9.934, -8.031], [4.009, 9.934, -8.031], [6.02, 7.095, -6.02], [6.02, 1.419, -6.02], [2.007, 7.095, -6.02], [2.007, 1.419, -6.02], [0.0, 0.0, -6.02], [0.0, 5.676, -6.02], [4.013, 0.0, -6.02], [4.013, 5.676, -6.02], [0.0, 9.932, -4.013], [0.0, 4.257, -4.013], [4.013, 9.932, -4.013], [4.013, 4.257, -4.013], [2.007, 2.838, -4.013], [2.007, 8.514, -4.013], [6.02, 2.838, -4.013], [6.02, 8.514, -4.013], [2.007, 1.419, -2.007], [2.007, 7.095, -2.007], [6.02, 1.419, -2.007], [6.02, 7.095, -2.007], [4.013, 5.676, -2.007], [4.013, 0.0, -2.007], [0.0, 5.676, -2.007], [0.0, 0.0, -2.007], [4.013, 4.257, 0.0], [4.013, 9.932, 0.0], [0.0, 4.257, 0.0], [0.0, 9.932, 0.0], [6.02, 8.514, 0.0], [6.02, 2.838, 0.0], [2.007, 8.514, 0.0], [2.007, 2.838, 0.0], [6.02, 7.095, 2.007], [6.02, 1.419, 2.007], [2.007, 7.095, 2.007], [2.007, 1.419, 2.007], [0.0, 0.0, 2.007], [0.0, 5.676, 2.007], [4.013, 0.0, 2.007], [4.013, 5.676, 2.007], [0.0, 9.932, 4.013], [0.0, 4.257, 4.013], [4.013, 9.932, 4.013], [4.013, 4.257, 4.013], [2.007, 2.838, 4.013], [2.007, 8.514, 4.013], [6.02, 2.838, 4.013], [6.02, 8.514, 4.013], [2.007, 1.419, 6.02], [2.007, 7.095, 6.02], [6.02, 1.419, 6.02], [6.02, 7.095, 6.02], [4.013, 5.676, 6.02], [4.013, 0.0, 6.02], [0.0, 5.676, 6.02], [0.0, 0.0, 6.02], [8.02, 4.253, 8.027], [4.007, 4.253, 8.027], [4.02, 9.931, 8.023], [8.034, 9.932, 8.023], [6.015, 8.515, 8.021], [2.002, 8.515, 8.021], [6.026, 2.839, 8.027], [2.012, 2.839, 8.027], [7.917, 5.687, 10.019], [3.903, 5.687, 10.019], [1.896, 7.095, 10.02], [5.909, 7.095, 10.02], [4.126, 11.35, 10.023], [0.113, 11.35, 10.023], [2.118, 1.407, 10.022], [6.132, 1.407, 10.022], [7.942, 10.028, 12.09], [3.928, 10.028, 12.09], [2.093, 8.413, 12.088], [6.106, 8.413, 12.088], [4.074, 4.353, 12.075], [0.06, 4.353, 12.075], [1.947, 2.746, 12.076], [5.96, 2.746, 12.076], [7.158, 11.172, 14.296], [3.144, 11.172, 14.296], [6.883, 7.283, 14.297], [2.87, 7.283, 14.297], [0.945, 5.416, 14.293], [4.959, 5.416, 14.293], [5.07, 1.687, 14.294], [1.057, 1.687, 14.294], [1.004, 9.231, 14.42], [5.017, 9.231, 14.42], [7.021, 3.552, 14.429], [3.008, 3.552, 14.429], [0.932, 7.317, 16.358], [4.945, 7.317, 16.358], [5.083, 11.141, 16.361], [1.07, 11.141, 16.361], [5.014, 3.552, 16.379], [1.001, 3.552, 16.379], [3.008, 9.229, 16.33], [7.021, 9.229, 16.33], [6.981, 5.441, 16.392], [2.968, 5.441, 16.392], [7.061, 1.664, 16.393], [3.048, 1.664, 16.393], [5.015, 9.228, 18.472], [4.999, 5.45, 18.495], [5.031, 1.655, 18.496], [1.002, 9.228, 18.472], [0.986, 5.45, 18.495], [1.018, 1.655, 18.496], [7.037, 11.106, 18.498], [7.007, 7.349, 18.498], [7.022, 3.552, 18.517], [3.024, 11.106, 18.498], [2.994, 7.349, 18.498], [3.008, 3.552, 18.517], [3.018, 1.648, 20.613], [3.009, 9.228, 20.612], [3.0, 5.456, 20.612], [7.032, 1.648, 20.613], [7.022, 9.228, 20.612], [7.013, 5.456, 20.612], [5.022, 11.111, 20.612], [5.009, 7.345, 20.613], [5.016, 3.552, 20.613], [1.009, 11.111, 20.612], [0.996, 7.345, 20.613], [1.002, 3.552, 20.613], [3.023, 11.106, 22.728], [2.994, 7.349, 22.727], [3.009, 3.552, 22.71], [7.036, 11.106, 22.728], [7.007, 7.349, 22.727], [7.022, 3.552, 22.71], [5.031, 1.654, 22.731], [5.016, 9.228, 22.753], [5.0, 5.45, 22.731], [1.018, 1.654, 22.731], [1.002, 9.228, 22.753], [0.986, 5.45, 22.731]]}}], "notes_on_the_results": {"notes": ["the search could add or remove atoms at the chemical potentials given, as if from a reservoir, and the interface energy includes what that gained; had the two crystals been their only source, with pure elements left over, the same cells would give 1.46 J/m², or less if those elements reacted in turn"]}, "run_times": ["structure search with the learned potential PET-MAD, 4 runs (88 to 188 atoms): 586 to 803 s each on 16 vCPUs (AMD EPYC, Intel Xeon).", "r²SCAN relaxation in our DFT code, 2 runs (188 atoms): 206 to 230 s each on 16 vCPUs (AMD EPYC, Intel Xeon).", "r²SCAN single point in our DFT code (188 atoms): 260 s on 60 vCPUs (AMD EPYC).", "r²SCAN single point in our DFT code (188 atoms): 86 s on 60 vCPUs (AMD EPYC)."]}